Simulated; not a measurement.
{"formula": "C2H6N8O4", "space_group": "P-1", "property": "orbital make-up of the electronic states", "method": {"name": "r²SCAN+rVV10, with Löwdin's projections of the states", "program": "our DFT code", "known_error": "In our tests on 61 crystals, our DFT code and VASP agreed within 0.05 eV on a centre and 1 point on a share nine times in ten, but another choice of orbitals often changes a share by 10 to 60% of itself, and typically moves a centre by 0.1 eV, or by 0.3 for an early metal's d and 0.7 for a metal's p."}, "notes": ["Our DFT code projects the states on free atoms' orbitals, made orthogonal by Löwdin's method, and our own script averages over energy, so counts and shares are approximate.", "A shell's centre is the mean energy of the middle 80% of its filled states, over all its element's atoms, and its marks are the means around their 10% and 90% points. Its count includes its share of the bonds, so a formally empty shell has one too.", "Energies are from the valence-band top, and states are counted down to −12 eV. A shell may have gaps between its marks, so its centre is a mean and needn't be a level. Weight in a distant band can pull a mark far out, and the centre too.", "The shares of the highest filled and the lowest empty state are means over any states that are degenerate with them. Those within 0.3 eV can differ, since a flatter band nearby can outweigh that state.", "The rest of the states lies in shells that aren't named, such as most elements' outer s, or in no orbital, as between the atoms.", "The remaining notes are on the crystal's structure and ground state.", "In a crystal of molecules, the gap in r²SCAN+rVV10 was typically 35 to 45% narrower than by G₀W₀ in our tests."], "caution": "Some of these results are doubtful; see the notes after them.", "values": {"filled_shells": {"C 2p": {"electrons_per_atom": 2.6, "centre_eV": -5.42, "lower_mark_eV": -9.5, "upper_mark_eV": -3.0}, "H 1s": {"electrons_per_atom": 0.6, "centre_eV": -6.54, "lower_mark_eV": -10.6, "upper_mark_eV": -3.4}, "O 2p": {"electrons_per_atom": 4.4, "centre_eV": -3.21, "lower_mark_eV": -8.2, "upper_mark_eV": -0.8}, "N 2p": {"electrons_per_atom": 2.9, "centre_eV": -5.39, "lower_mark_eV": -10.1, "upper_mark_eV": -0.9}}, "shares_within_0.3_eV_of_the_valence_band_top_percent": {"N 2p": 92, "O 2p": 4, "C 2p": 2, "H 1s": 1, "the rest": 1}, "shares_within_0.3_eV_of_the_conduction_band_bottom_percent": {"O 2p": 57, "N 2p": 40, "the rest": 3}, "shares_of_the_highest_filled_state_percent": {"N 2p": 92, "C 2p": 3, "O 2p": 3, "H 1s": 1, "the rest": 1}, "shares_of_the_lowest_empty_state_percent": {"O 2p": 56, "N 2p": 40, "the rest": 3}}, "structure": {"cell": {"a": 6.451, "b": 7.192, "c": 9.619, "alpha": 110.96, "beta": 95.98, "gamma": 105.98}, "sites": [["C", "2i", 0.067, 0.4278, 0.2891], ["C", "2i", 0.2986, 0.8305, 0.0683], ["H", "2i", 0.0805, 0.1501, 0.3288], ["H", "2i", 0.2004, 0.7397, 0.4169], ["H", "2i", 0.2083, 0.7581, 0.1355], ["H", "2i", 0.2709, 0.5804, 0.5029], ["H", "2i", 0.3561, 1.0019, 0.1239], ["H", "2i", 0.4355, 0.7715, 0.046], ["O", "2i", 0.1706, -0.0004, 0.4152], ["O", "2i", 0.3797, 0.0669, 0.6314], ["O", "2i", 0.4515, 0.6601, 0.713], ["O", "2i", 0.4904, 0.4526, 0.8237], ["N", "2i", 0.0219, 0.2204, 0.2634], ["N", "2i", 0.0434, 0.5637, 0.8332], ["N", "2i", 0.1164, 0.9011, 0.8719], ["N", "2i", 0.1491, 0.7664, 0.9232], ["N", "2i", 0.1957, 0.5945, 0.411], ["N", "2i", 0.2873, 0.1265, 0.5469], ["N", "2i", 0.2968, 0.3263, 0.574], ["N", "2i", 0.4223, 0.4814, 0.7135]], "relaxed_in": "r²SCAN+rVV10", "starting_structure": "a measured one from the Crystallography Open Database"}, "ground_state": {"method": "r²SCAN+rVV10", "program": "our DFT code", "energy_above_hull_meV_per_atom": 570, "magnetic_order": "none"}, "notes_on_the_results": {"notes": ["What a shell has below the lowest energy that is counted, as in the 2s bands of N, O and F, is left out, so its count can be short. That limit may run through a band here, so the marks and centres of H 1s and N 2p may depend on it.", "The remaining notes are on the crystal's structure and ground state.", "Its volume ends 5% smaller than in the measured structure from which it began. The calculation leaves out thermal and zero-point expansion.", "Another structure of this formula, in space group C2/m, made of separate C₂O₂N₈ and H₃O groups, lies 130 meV per atom below the crystal."]}, "run_times": {"this_property": ["Our DFT code, r²SCAN+rVV10 single point with density of states (40 atoms, 48 k-points, 567-point k-mesh for the density of states): 59 s on 16 vCPUs (AMD EPYC)."]}}